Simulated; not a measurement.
{"material": "amorphous Al₆₅Ti₁₉Sr₁₆ oxide", "nominal_atomic_percent": {"Al": 25.84, "O": 60.24, "Sr": 6.36, "Ti": 7.55}, "how_its_cells_were_made": "The learned potential PET-MAD-S 1.6 cooled 6 melts of about 101 atoms (starting temperature 3100 to 3500 K) at 68 to 76 K/ps, with its pressure corrected to DFT's, to 45% of their starting temperature, and then to 300 K in a few ps. VASP, in r²SCAN+rVV10 without spin, then relaxed each glass's atoms and volume at 0 K. Springs kept the hot anions from pairing. So fast a quench leaves more disorder than a real glass has, and the composition may really crystallise or unmix.", "cells": 6, "density": {"method": "The volume that VASP's r²SCAN+rVV10 gave after the learned potential's quench.", "known_error": "It was 4% from the measured density (root mean square) in 45 oxide glasses and dense films.", "g_per_cm3": 3.5}, "thermal_conductivity": {"method": "Calculated by the harmonic theory of Allen and Feldman, in r²SCAN+rVV10 without spin, by our plane-wave PAW DFT code. That relaxed each cell's atoms again at its volume, to 0.003 eV/Å, and found its force constants by perturbation theory, at 500 eV and Γ. They were interpolated to 4×4×4 wavevectors, with the long-ranged forces of the Born charges. A mode's diffusivity sums its couplings to the others by the heat flux, and we gave that sum's delta function a Gaussian's standard deviation of 1.3 to 1.4 meV, which is four spacings of the lower half of the modes. The modes have Bose–Einstein statistics, and the structure is frozen at every temperature. Anharmonicity, the long free paths of sound waves, any electrons' heat and a film's interfaces are left out.", "known_error": "It usually reads low, and it failed its check on films. For about 55 bulk oxide glasses at room temperature, it gave a median 0.8 of the measured value, and 0.65 to 1.1 for eight in ten. About a quarter of those were measured as diffusivities, which we multiplied by our own heat capacities. For 19 oxide and nitride films the median was 0.8 too, but that range was 0.5 to 1.6, and it predicted the changes between one laboratory's films no better than assuming none. In–Zn and In–Ga–Zn oxides read 0.45 to 0.75, and no oxide of Hf or Zr could be checked. Other temperatures are nearly unchecked, and the cold values can be much lower still, as Si₃N₄'s was at 100 K.", "numerical_tests": "In tests on three to fourteen oxide cells each, other k-points, a higher cutoff or HSE06 moved the value at 300 K by under 2%. Twice the atoms moved Al₂O₃'s by 2%, and SiO₂'s by −1 ± 8%. VASP's force constants, with our own sum, agreed within 3% in two cells.", "at_300_k_w_per_m_k": 1.09, "its_standard_error_over_the_cells": 0.01, "by_cell_at_300_k_w_per_m_k": {"1": 1.07, "2": 1.05, "3": 1.15, "4": 1.07, "5": 1.09, "6": 1.11}, "thermal_diffusivity_at_300_k_mm2_per_s": 0.47, "by_temperature_w_per_m_k": {"100 K": 0.471, "150 K": 0.702, "200 K": 0.873, "250 K": 0.999, "300 K": 1.09, "400 K": 1.21, "500 K": 1.28, "600 K": 1.32}}, "minimum_thermal_conductivity": {"method": "Cahill and Pohl's formula, for comparison, with the speeds of sound from Voigt's averages of VASP's r²SCAN+rVV10 elastic constants. For those a learned potential proposed how the ions follow a strain.", "known_error": "For about 75 oxides and nitrides, the value at 300 K was a median 1.0 times the measured one, and 0.7 to 1.6 for eight in ten. Such cells' Young's moduli average about a fifth under the measured ones, so the speeds are probably a tenth low.", "longitudinal_and_transverse_speeds_km_per_s": [6.7, 3.6], "at_300_k_w_per_m_k": 1.2, "at_high_temperature_w_per_m_k": 1.5}, "thermodynamics": {"method": "Our harmonic sums over the same r²SCAN+rVV10 modes of our DFT code, at constant volume.", "known_error": "They weren't checked against measurements. They leave out anharmonicity, expansion, the glass transition and the configurational entropy.", "heat_capacity_j_per_g_k": {"100 K": 0.234, "150 K": 0.375, "200 K": 0.493, "250 K": 0.588, "300 K": 0.663, "400 K": 0.764, "500 K": 0.825, "600 K": 0.863}, "vibrational_entropy_at_300_k_j_per_k_and_mole_of_atoms": 16.1, "zero_point_energy_mev_per_atom": 82.4}, "vibrations": {"method": "Our sums over the same harmonic r²SCAN+rVV10 modes and Allen–Feldman diffusivities of our DFT code, with the cells pooled. A participation ratio is 1 where all atoms share a mode's energy equally.", "known_error": "They weren't checked against measurements. In four cells of various glasses, VASP's wavenumbers agreed within about 5 cm⁻¹ (root mean square). So small a cell describes the lowest band poorly, and overstates a localised mode's participation ratio.", "columns": ["per cent of the modes", "their mean diffusivity in mm²/s", "per cent of the conductivity at 300 K", "their mean participation ratio at Γ", "per cent of the infrared intensity at Γ, by the Born charges of every cell"], "by_wavenumber_per_cm": {"0 to 100": [5.5, 0.72, 12.3, 0.13, 0.8], "100 to 200": [14.2, 0.566, 23.9, 0.37, 3.1], "200 to 300": [15.3, 0.543, 22.9, 0.49, 5.7], "300 to 400": [14.3, 0.468, 16.5, 0.47, 10.5], "400 to 500": [11.3, 0.392, 9.5, 0.42, 12.8], "500 to 600": [10.1, 0.342, 6.2, 0.37, 15.5], "600 to 700": [9.9, 0.279, 4.1, 0.32, 19.6], "700 to 800": [8.3, 0.246, 2.4, 0.25, 17.1], "800 to 900": [7.5, 0.236, 1.6, 0.21, 10.7], "900 to 1000": [3.4, 0.223, 0.5, 0.12, 3.9], "1000 to 1100": [0.2, 0.04, 0.0, 0.02, 0.3]}}, "dielectric_response": {"method": "Perturbation theory in r²SCAN+rVV10 by our DFT code, on a shifted 2×2×2 mesh, with the ions' part from the harmonic modes at Γ. One soft mode can dominate that part in a cell, so these are medians over every cell.", "known_error": "These weren't themselves checked against measurements. In 356 oxide cells both constants were a median 2% above those of a method in VASP, whose static constant erred by about 25% against measured oxides. That one was 1.6 to 1.8 times too high for five of nine films with much La or Zr, and only 0.4 to 0.6 of the four highest measured constants, those of Nb₂O₅, SrTa₂O₆, LaLuO₃ and a bismuth borate.", "electronic_dielectric_constant": 3.21, "static_dielectric_constant": 11.4, "mean_born_charges_e": {"Al": 2.79, "O": -1.98, "Sr": 2.53, "Ti": 4.1}}, "run_times": ["r²SCAN+rVV10 relaxation, perturbation theory with a field and Allen–Feldman sums in our DFT code, 6 runs (100 to 101 atoms): 338 to 482 s each on 16 vCPUs (AMD EPYC)."]}